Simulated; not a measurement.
{"formula": "BaAu2GeSe4", "space_group": "I222", "property": "Raman spectrum", "method": {"name": "harmonic modes at Γ, from force constants by displacements in r²SCAN+rVV10, and Born charges and Raman tensors by perturbation theory in r²SCAN, with Placzek's formula for a powder's areas at 532 nm and 300 K, off resonance", "program": "The DFT code, with our own scripts for the modes, their symmetries and their areas", "known_error": "In our tests on 40 insulators, half of 110 measured Raman lines were met within 1.4%, and nine in ten within 7%."}, "notes": ["Strongest means of largest area. Widths aren't calculated, and a narrow line may stand taller.", "Only a few kinds of bond are examined in naming a mode's motion, so it may also stretch others.", "Stability away from Γ wasn't calculated.", "The values leave out spin–orbit coupling."], "caution": "Some of these results are doubtful; see the notes after them.", "values": {"lines_allowed_by_symmetry": 21, "strongest_line_cm-1": null, "strongest_line_percent_of_area": null, "strongest_line_efficiency_1e-9_per_cm_per_sr": null, "total_efficiency_1e-9_per_cm_per_sr": null, "lines": [{"frequency_cm-1": 28, "symmetry": "B2", "area_percent_of_strongest": null, "kinetic_energy_and_motion": "Ba 46%, Se 27%, Au 26%"}, {"frequency_cm-1": 28, "symmetry": "B3", "area_percent_of_strongest": null, "kinetic_energy_and_motion": "Ba 52%, Se 30%, Au 17%"}, {"frequency_cm-1": 48, "symmetry": "B3", "area_percent_of_strongest": null, "kinetic_energy_and_motion": "Au 86%"}, {"frequency_cm-1": 56, "symmetry": "B1", "area_percent_of_strongest": null, "kinetic_energy_and_motion": "Au 52%, Ba 31%"}, {"frequency_cm-1": 64, "symmetry": "B2", "area_percent_of_strongest": null, "kinetic_energy_and_motion": "Au 73%, Se 20%"}, {"frequency_cm-1": 68, "symmetry": "B2", "area_percent_of_strongest": null, "kinetic_energy_and_motion": "Se 41%, Ge 23%, Au 20%"}, {"frequency_cm-1": 79, "symmetry": "A", "area_percent_of_strongest": null, "kinetic_energy_and_motion": "Au 99%"}, {"frequency_cm-1": 94, "symmetry": "B1", "area_percent_of_strongest": null, "kinetic_energy_and_motion": "Ba 38%, Se 36%, Ge 22%"}, {"frequency_cm-1": 104, "symmetry": "B3", "area_percent_of_strongest": null, "kinetic_energy_and_motion": "Se 75%, Ba 22%"}, {"frequency_cm-1": 109, "symmetry": "B2", "area_percent_of_strongest": null, "kinetic_energy_and_motion": "Se 77%, Ba 22%"}, {"frequency_cm-1": 119, "symmetry": "A", "area_percent_of_strongest": null, "kinetic_energy_and_motion": "Se 100%"}, {"frequency_cm-1": 120, "symmetry": "B3", "area_percent_of_strongest": null, "kinetic_energy_and_motion": "Se 52%, Ge 34%"}, {"frequency_cm-1": 140, "symmetry": "B1", "area_percent_of_strongest": null, "kinetic_energy_and_motion": "Se 76%, Ba 17%"}, {"frequency_cm-1": 186, "symmetry": "B1", "area_percent_of_strongest": null, "kinetic_energy_and_motion": "Se 99%; stretches Au–Se"}, {"frequency_cm-1": 186, "symmetry": "A", "area_percent_of_strongest": null, "kinetic_energy_and_motion": "Se 100%; stretches Au–Se"}, {"frequency_cm-1": 195, "symmetry": "A", "area_percent_of_strongest": null, "kinetic_energy_and_motion": "Se 100%"}, {"frequency_cm-1": 218, "symmetry": "B3", "area_percent_of_strongest": null, "kinetic_energy_and_motion": "Se 61%, Au 38%; stretches Au–Se"}, {"frequency_cm-1": 224, "symmetry": "B2", "area_percent_of_strongest": null, "kinetic_energy_and_motion": "Se 63%, Au 37%; stretches Au–Se"}, {"frequency_cm-1": 259, "symmetry": "B3", "area_percent_of_strongest": null, "kinetic_energy_and_motion": "Ge 56%, Se 44%; stretches Ge–Se"}, {"frequency_cm-1": 271, "symmetry": "B1", "area_percent_of_strongest": null, "kinetic_energy_and_motion": "Ge 61%, Se 39%; stretches Ge–Se"}, {"frequency_cm-1": 272, "symmetry": "B2", "area_percent_of_strongest": null, "kinetic_energy_and_motion": "Ge 61%, Se 39%; stretches Ge–Se"}], "optical_modes_by_where_symmetry_allows_them": {"Raman": "4A", "Raman and infrared": "5B1 + 6B2 + 6B3"}, "mean_electronic_permittivity": 7.39}, "structure": {"cell": {"a": 6.685, "b": 7.936, "c": 8.295}, "sites": [["Ba", "2a", 0, 0, 0], ["Au", "4j", 0, 0.5, 0.1761], ["Ge", "2c", 0, 0, 0.5], ["Se", "8k", 0.2, 0.1769, 0.6668]], "relaxed_in": "r²SCAN+rVV10", "starting_structure": "a calculated one, made by putting other elements into a structure from the Materials Project or the Crystallography Open Database and relaxing it with the learned potential PET-OMat"}, "ground_state": {"method": "r²SCAN+rVV10", "program": "dft", "energy_above_hull_meV_per_atom": 12, "magnetic_order": "none"}, "notes_on_the_results": {"notes": ["In r²SCAN+rVV10 the least direct gap is only 0.61 eV, under our limit of 0.7 eV, below which a response of third order depends strongly on the gap, and may not be converged. So the lines' areas are unsettled, and nothing that rests on them counts as a value.", "Its lines under 50 cm⁻¹ aren't counted among the strongest, in the shares or in the efficiencies. They lie close to the laser's own line, and their areas go nearly as the inverse square of an unsure frequency. As calculated, and in percent of the strongest line above 50 cm⁻¹, those areas are 11 at 28, 30 at 28 and 92 at 48 cm⁻¹.", "By the unsettled areas, the line of largest area above 50 cm⁻¹, at 186 cm⁻¹ and of symmetry A, has an efficiency of 7239 × 10⁻⁹ per cm and steradian, and 43% of the area of all the transverse lines above 50 cm⁻¹. Together, they have 17010 × 10⁻⁹ per cm and steradian.", "In the vibration at 186 cm⁻¹, with the largest move of an atom taken as 0.1 Å, the first-order changes of length include +0.04 Å for Ge–Se (2.38 Å long), +0.09 Å for Au–Se (2.45 Å long) and −0.02 to −0.01 Å for Ba–Se (3.38 to 3.54 Å long).", "With a least direct gap of only 0.61 eV in r²SCAN+rVV10, the Raman strengths are rough, and in our test a gap of 1.2 eV gave ZnO the wrong strongest line. They grow fast as a gap narrows, so any error in the gap shows in them, and a laser of 2.33 eV that is near the real gap, or above it, gives other strengths, by resonance.", "Polar modes are given at their transverse frequencies, with only the Raman area that is scattered within about 15 cm⁻¹ of those. Their longitudinal and oblique waves scatter at other frequencies, up to 280 cm⁻¹, and are left out of the lines, the total and the shares.", "The remaining notes are on the crystal's structure and ground state.", "At its size, the gap in r²SCAN+rVV10 is typically 20 to 40% too narrow, by our tests, and can be under half the real one."]}, "run_times": {"this_property": ["r²SCAN+rVV10 finite-difference Γ-point phonons with their ground state, 2 runs (8 atoms): 92 s (192 k-points) and 4.5 min (9×9×9 k-mesh) on 16 vCPUs (AMD EPYC).", "r²SCAN DFPT permittivity and Born charges with their ground state (8 atoms, 192 k-points, 8×8×8 k-mesh for the density and further k-points of its own for the field's response): 3.2 min on 4 vCPUs (Intel Xeon 6975P-C).", "r²SCAN DFPT Raman tensors and χ⁽²⁾ with their ground state (8 atoms, 4×4×4 k-mesh, 8×8×8 k-mesh for the density and further k-points of its own for the field's response): 12 min on 16 vCPUs (AMD EPYC).", "Together these used 5.1 vCPU-hours."]}}